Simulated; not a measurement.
{"formula": "Sm2Zn6Ge3", "space_group": "P-62m", "property": "plasma frequency and Fermi velocity", "method": {"name": "r²SCAN", "program": "Our DFT code and BoltzTraP2 26.3.1", "known_error": "In our tests on 28 metals, its plasma frequencies missed the measured ones by 13% in the median and were mostly too high, most of all in the magnets Fe and FeSn, at 1.7 and 2.6 times the measured."}, "notes": ["BoltzTraP2 interpolated the bands from 108 irreducible k-points. The sums over the Fermi surface are at 300 K, without spin–orbit coupling. The plasma frequency is Drude's, unscreened. All electrons are taken to have one mean free path λ, which isn't calculated. Correlations that make electrons heavier are left out.", "The remaining notes are on the crystal's structure and ground state.", "Sm is calculated as trivalent, with its 4f electrons held in the core, so their moment and levels are left out. Its PAW file is pslibrary's, regenerated with an added f projector that was set by agreement with VASP."], "values": {"plasma_frequency_eV": 1.91, "rms_fermi_velocity_1e5_m_per_s": 4.35, "resistivity_times_mean_free_path_1e-16_ohm_m2": 63.0, "lowest_plasma_frequency_eV": 1.75, "highest_plasma_frequency_eV": 2.2, "resistivity_times_mean_free_path_along_best_axis_1e-16_ohm_m2": 49.9, "resistivity_times_mean_free_path_along_worst_axis_1e-16_ohm_m2": 72.6}, "structure": {"cell": {"a": 7.56, "c": 4.04}, "sites": [["Sm", "2c", "1/3", "2/3", 0], ["Zn", "3f", 0.1893, 0, 0], ["Zn", "3g", 0.7121, 0, 0.5], ["Ge", "3g", 0.3832, 0, 0.5]], "relaxed_in": "r²SCAN", "starting_structure": "a measured one from the Crystallography Open Database"}, "ground_state": {"method": "r²SCAN", "program": "our DFT code", "energy_above_hull_meV_per_atom": 0, "magnetic_order_without_4f_moments": "none"}, "notes_on_the_results": {"notes": ["The plasma frequency is 1.75 eV in the ab plane and 2.20 along c, with a root mean square of 1.91. On their own k-mesh, these sums have 0.13 states per eV and atom at the Fermi level.", "The resistivity times λ is 72.6 × 10⁻¹⁶ Ω m² in the ab plane and 49.9 along c, with a harmonic mean of 63.0."]}, "run_times": {"this_property": ["Our DFT code, r²SCAN single point with band energies (11 atoms, 270 k-points, bands at 49 k-points): 26 s on 4 vCPUs (AMD EPYC).", "Our DFT code, r²SCAN single point with band energies, 2 runs (11 atoms, 270 k-points): 15 s (bands at 108 k-points) and 25 s (bands at 320 k-points) on 16 vCPUs (AMD EPYC).", "BoltzTraP2, band interpolation and Boltzmann transport, 2 runs (11 atoms, 3 bands): 3 s (49 irreducible k-points) and 3 s (108 irreducible k-points) on 4 vCPUs (AMD EPYC).", "Together these used 13 vCPU-minutes."]}}